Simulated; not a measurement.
{"subject": "A step of wet etching: the Si–Si bond of Si(OSiH₃)(SiH₃)(OH)–SiH₃, attacked in water by HF₂⁻, with 3 further water molecules", "context": "The cluster is a free molecule that stands for one site of silicon with oxygen, with no lattice to hold it. The etchant is met in buffered and dilute HF. Clusters and etchants are crossed systematically, so this needn't be a workable etch, and one step's rate isn't a film's etch rate.", "cluster_smiles": "O[Si:1]([SiH3])(O[SiH3])[SiH3:2]", "etchant_smiles": "[F-:3].F", "numbered_atoms": "1 is the centre, 2 leaves it, and 3 or an atom like it attacks. Protons on N, O, S and halogens are free to move, so the names are of the starting forms.", "total_charge": -1, "method": {"search": "A learned potential (OrbMol-v2), with a correction for the solvent that we fitted to DFT, searched at random for the complexes, intermediates and saddles, with protons passing directly or by way of the other molecules. It kept only paths on which the named etchant breaks the named bond, though a water may bind the centre too, and which leave the cluster's other bonds whole. So an attack by another of the molecules, on another bond or on a capping group may be faster. Most of that search ran on a quicker network that we taught to copy the potential, which then refined the lowest. All structures are closed shells, so no path by way of radicals, or of the solid's own electrons and holes, was searched.", "structures_and_vibrations": "B3LYP-D4 in PySCF, in a C-PCM continuum of water with SMD's radii (but at least 2 Å for metals), then converged the lowest candidates, followed each saddle downhill to both its ends by relaxations in short steps, and gave the vibrations, by differences of its forces. Its basis is def2-SVP on H to F, and def2-TZVP on heavier atoms without the main groups' f functions, with diffuse functions on N, chalcogens and halogens. Every structure, vibration and energy here is from DFT or beyond. ", "energies": "Final energies are single points by PySCF, in the def2-TZVPD basis with density fitting, in SMD's continuum of water at 25 °C, with SMD18's radii for Br and I and at least 2 Å for each metal. Elements past Kr have def2's scalar-relativistic core potentials, and there is no other relativity, no spin–orbit coupling and no counterpoise correction. The second continuum is C-PCM, with 1.2 times the van der Waals radii (1.32 Å for H, and at least 2.4 Å for metals) and no surface tensions. The values in a vacuum are on the same structures. There most ions with two or more negative charges don't bind their last electrons, which only the basis holds in. CCSD(T) is a composite estimate of its basis limit in a vacuum, with ωB97M-V's solvation energy added: Hartree–Fock in quadruple zeta, MP2's correlation extrapolated from triple and quadruple zeta (both by PySCF), and Psi4's DLPNO-CCSD(T) less its local MP2 in triple zeta, with its normal cut-offs, but for a tight one on pairs and looser ones on triples. The bases are jun-cc-pV(n+d)Z for H, B to F and Al to Cl, cc-pwCVnZ for the d block, and aug-cc-pwCVnZ less its highest diffuse shell for the heavier p block, with core potentials from Cu on. The d block's outer cores and the heavier p block's d shells are correlated, and other cores are frozen. On 14 small reactions of ours, the local approximation was 0.014 eV (0.6% of their mean size) from canonical CCSD(T) on average, and at most 0.04 eV (3%), and bound every complex a little too weakly.", "charges_and_bond_orders": "Charges, Wiberg's bond orders (both in intrinsic atomic orbitals) and frontier levels are ωB97M-V's in SMD. Atoms are numbered by their lines in that point's own structure, and angles are in degrees.", "free_energies": "A free energy adds to each method's energy the zero-point and thermal terms of a rigid rotor and harmonic oscillator, with Grimme's free-rotor entropy for soft modes, at 1 mol/L. Each state is the lowest arrangement that was found for it, with no symmetry number or entropy of conformers, so values are for one bond. Changes of conformer and of hydrogen bonds, the moves of protons away from an intermediate's centre or within the reactants' and products' complexes, and a metal's uptake of water are all taken to be fast.", "barriers_and_rates": "The barrier is the largest rise in free energy along the path, from the separate reactants, their complex, or any intermediate that is reached before that rise's top. B3LYP-D4, with estimated thermal terms, judges which minima off the path are so reached. But where such a minimum seemed deep enough to raise the barrier, and its way in lay within about 30 kJ/mol of that top, ωB97M-V at 25 °C settles it for all methods. Every method's barrier is along the path that is lowest by ωB97M-V, which needn't be its own lowest. Rates are Eyring's, with no tunnelling or recrossing. The continuum is that of pure water at 25 °C at every temperature, which is a rough stand-in for a hot or concentrated bath, and its own entropy is counted in the energy. Bringing molecules together costs a gas's entropy here, so a barrier from the separate reactants probably grows too fast with temperature, by roughly 15 kJ/mol in 100 K, and these rates give no reliable activation energy."}, "known_errors": "These calculations missed their check against measurements, in every method. On 31 measured rates of molecules in water, ωB97M-V's barriers are 13 kJ/mol (17%) off on average, which is over a hundredfold in rate. It orders 49 of 53 clearly different pairs of molecules' rates rightly, but its differences are about as far off as the measured ones are large. Against 19 etch rates of Si, Ge and their compounds, each taken as one site's barrier, it's 27 kJ/mol (30%) off, and orders only 16 of 21 clear pairs rightly, so it doesn't predict selectivities. Its 22 activation energies are 30 kJ/mol (51%) too low on average. No molecule tested an oxidation, fluoride's attack on Si, or any bond of Si or Ge but Si–O, and nothing tested HfO₂, ZrO₂, a low-k film or any III–V compound but AlN. For Si–Si and Si–H bonds, ωB97M-V's barriers are 4 kJ/mol (5%) off on average against five etch rates of silicon, in baths with no oxidant. In our own tests, three new searches in place of the one, with an earlier and less thorough way of following them up, moved 102 barriers by 4 kJ/mol (6%) on average, 13 of them by over 10, and by at most 26. Converging and vibrating the structures again in a triple-zeta basis on every atom moved 21 smaller cases' barriers by 1.2 kJ/mol (1.4%) on average, and by at most 4. The forces leave out the grid's response. Adding it, on a finer grid, moved 34 structures' free energies by 0.3 kJ/mol on average (0.4% of a typical barrier), and by at most 3.", "separate_reactants": {"about": "The zero of every level is the cluster alone at 1 mol/L, and the etchant together with its waters at 1 mol/L, each in the continuum. The etchant's waters are arranged as in a further search, for forms with fewer hydrogen bonds, whose softer vibrations lower the free energy. ", "cluster": {"centre": "Si2", "centre's_charge": 1.07, "centre's_neighbours": [{"atoms": "Si2–Si4", "group": "SiH₃, which leaves", "length_ang": 2.353, "bond_order": 0.93, "charge": 0.34}, {"atoms": "Si2–O1", "group": "OH", "length_ang": 1.662, "bond_order": 0.76, "charge": -0.9, "hydrogen_bonds_accepted": 0, "angle_from_the_leaving_atom": 111}, {"atoms": "Si2–Si3", "group": "SiH₃", "length_ang": 2.353, "bond_order": 0.93, "charge": 0.33, "angle_from_the_leaving_atom": 115}, {"atoms": "Si2–O5", "group": "O(Si)", "length_ang": 1.649, "bond_order": 0.72, "charge": -1.01, "hydrogen_bonds_accepted": 0, "angle_from_the_leaving_atom": 106}], "highest_filled_eV": -9.19, "lowest_empty_eV": 0.792}, "etchant_with_its_waters": {"molecules": "HF₂⁻ + 3 H₂O", "highest_filled_eV": -11.33, "imaginary_modes_counted_as_real_per_cm": ["52i"]}}, "mechanism": "associative: the centre takes a new group, and the bond breaks afterwards", "lowest_path_found": [{"point": "the reactants' complex", "molecules": "Si₄H₁₀O₂ + HF₂⁻ + 3 H₂O", "free_energy_at_25_C_kJ_per_mol": {"ωB97M-V": 31.6, "PBE0-D3(BJ)": 26.9, "r²SCAN-D4": 21.2, "LC-ωPBE-D3(BJ)": 35.3, "ωB97M-V in C-PCM": 30.7}, "energy_without_thermal_terms_by_ωB97M-V_kJ_per_mol": -48.1, "centre": "Si2", "centre's_charge": 1.04, "centre's_neighbours": [{"atoms": "Si2–Si6", "group": "SiH₃, which leaves", "length_ang": 2.353, "bond_order": 0.93, "charge": 0.34}, {"atoms": "Si2–O1", "group": "OH", "length_ang": 1.651, "bond_order": 0.78, "charge": -0.9, "hydrogen_bonds_accepted": 1, "angle_from_the_leaving_atom": 111}, {"atoms": "Si2–Si3", "group": "SiH₃", "length_ang": 2.355, "bond_order": 0.94, "charge": 0.34, "angle_from_the_leaving_atom": 115}, {"atoms": "Si2–O4", "group": "O(Si)", "length_ang": 1.667, "bond_order": 0.7, "charge": -1.0, "hydrogen_bonds_accepted": 1, "angle_from_the_leaving_atom": 106}]}, {"point": "saddle 1", "what": "Between the two ends of its descents, Si2–F7 forms, H22 moves from F7 to O10 and H26 moves from O10 to F8.", "unstable_mode_per_cm": "72i", "that_mode_mostly_changes": ["Si2–F7", "O10–H26", "F7–H22"], "free_energy_at_25_C_kJ_per_mol": {"ωB97M-V": 46.5, "PBE0-D3(BJ)": 49.1, "r²SCAN-D4": 37.0, "LC-ωPBE-D3(BJ)": 54.3, "ωB97M-V in C-PCM": 43.3}, "energy_without_thermal_terms_by_ωB97M-V_kJ_per_mol": -34.0, "centre": "Si2", "centre's_charge": 1.08, "centre's_neighbours": [{"atoms": "Si2–Si6", "group": "SiH₃, which leaves", "length_ang": 2.342, "bond_order": 0.93, "charge": 0.34}, {"atoms": "Si2–O1", "group": "OH", "length_ang": 1.682, "bond_order": 0.71, "charge": -0.88, "hydrogen_bonds_accepted": 1, "angle_from_the_leaving_atom": 118}, {"atoms": "Si2–Si3", "group": "SiH₃", "length_ang": 2.344, "bond_order": 0.92, "charge": 0.33, "angle_from_the_leaving_atom": 120}, {"atoms": "Si2–O4", "group": "O(Si)", "length_ang": 1.719, "bond_order": 0.6, "charge": -1.04, "hydrogen_bonds_accepted": 0, "angle_from_the_leaving_atom": 99}, {"atoms": "Si2–F7", "group": "F", "length_ang": 2.143, "bond_order": 0.22, "charge": -0.67, "hydrogen_bonds_accepted": 1, "angle_from_the_leaving_atom": 77}], "other_changing_bonds": [{"atoms": "F7–H22", "length_ang": 1.497, "bond_order": 0.17}, {"atoms": "F8–H26", "length_ang": 1.126, "bond_order": 0.42}, {"atoms": "O10–H26", "length_ang": 1.225, "bond_order": 0.41}]}, {"point": "intermediate 1", "what": "an adduct", "molecules": "Si₄H₁₀O₂F⁻ + HF + 3 H₂O", "free_energy_at_25_C_kJ_per_mol": {"ωB97M-V": 41.4, "PBE0-D3(BJ)": 45.5, "r²SCAN-D4": 33.9, "LC-ωPBE-D3(BJ)": 50.9, "ωB97M-V in C-PCM": 38.1}, "energy_without_thermal_terms_by_ωB97M-V_kJ_per_mol": -39.5, "centre": "Si2", "centre's_charge": 1.1, "centre's_neighbours": [{"atoms": "Si2–Si6", "group": "SiH₃, which leaves", "length_ang": 2.35, "bond_order": 0.92, "charge": 0.33}, {"atoms": "Si2–O1", "group": "OH", "length_ang": 1.69, "bond_order": 0.7, "charge": -0.88, "hydrogen_bonds_accepted": 1, "angle_from_the_leaving_atom": 120}, {"atoms": "Si2–Si3", "group": "SiH₃", "length_ang": 2.35, "bond_order": 0.91, "charge": 0.32, "angle_from_the_leaving_atom": 122}, {"atoms": "Si2–O4", "group": "O(Si)", "length_ang": 1.743, "bond_order": 0.57, "charge": -1.05, "hydrogen_bonds_accepted": 0, "angle_from_the_leaving_atom": 95}, {"atoms": "Si2–F7", "group": "F", "length_ang": 1.979, "bond_order": 0.29, "charge": -0.66, "hydrogen_bonds_accepted": 1, "angle_from_the_leaving_atom": 81}]}, {"point": "saddle 2", "what": "Between the two ends of its descents, Si2–Si6 breaks.", "unstable_mode_per_cm": "56i", "that_mode_mostly_changes": ["Si2–Si6"], "free_energy_at_25_C_kJ_per_mol": {"ωB97M-V": 57.4, "PBE0-D3(BJ)": 62.3, "r²SCAN-D4": 54.8, "LC-ωPBE-D3(BJ)": 81.5, "ωB97M-V in C-PCM": 54.0}, "energy_without_thermal_terms_by_ωB97M-V_kJ_per_mol": -21.0, "centre": "Si2", "centre's_charge": 1.5, "centre's_neighbours": [{"atoms": "Si2–Si6", "group": "SiH₃, which leaves", "length_ang": 3.356, "bond_order": 0.17, "charge": -0.27}, {"atoms": "Si2–O1", "group": "OH", "length_ang": 1.661, "bond_order": 0.72, "charge": -0.88, "hydrogen_bonds_accepted": 1, "angle_from_the_leaving_atom": 77}, {"atoms": "Si2–Si3", "group": "SiH₃", "length_ang": 2.324, "bond_order": 0.92, "charge": 0.33, "angle_from_the_leaving_atom": 73}, {"atoms": "Si2–O4", "group": "O(Si)", "length_ang": 1.63, "bond_order": 0.73, "charge": -1.01, "hydrogen_bonds_accepted": 0, "angle_from_the_leaving_atom": 86}, {"atoms": "Si2–F7", "group": "F", "length_ang": 1.652, "bond_order": 0.56, "charge": -0.59, "hydrogen_bonds_accepted": 1, "angle_from_the_leaving_atom": 173}]}, {"point": "intermediate 2", "what": "an intermediate with the bond broken and a new group on the centre", "molecules": "Si₃H₇O₂F + SiH₃⁻ + F⁻ + H₃O⁺ + 2 H₂O", "free_energy_at_25_C_kJ_per_mol": {"ωB97M-V": 47.5, "PBE0-D3(BJ)": 48.9, "r²SCAN-D4": 37.1, "LC-ωPBE-D3(BJ)": 66.8, "ωB97M-V in C-PCM": 43.2}, "energy_without_thermal_terms_by_ωB97M-V_kJ_per_mol": -23.5, "centre": "Si2", "centre's_charge": 1.58, "centre's_neighbours": [{"atoms": "Si2–Si6", "group": "SiH₃, which leaves", "length_ang": 4.161, "bond_order": 0, "charge": -0.21}, {"atoms": "Si2–O1", "group": "OH", "length_ang": 1.628, "bond_order": 0.78, "charge": -0.91, "hydrogen_bonds_accepted": 1, "angle_from_the_leaving_atom": 74}, {"atoms": "Si2–Si3", "group": "SiH₃", "length_ang": 2.344, "bond_order": 0.91, "charge": 0.31, "angle_from_the_leaving_atom": 73}, {"atoms": "Si2–O4", "group": "O(Si)", "length_ang": 1.623, "bond_order": 0.75, "charge": -1.01, "hydrogen_bonds_accepted": 0, "angle_from_the_leaving_atom": 77}, {"atoms": "Si2–F7", "group": "F", "length_ang": 1.63, "bond_order": 0.6, "charge": -0.59, "hydrogen_bonds_accepted": 0, "angle_from_the_leaving_atom": 180}]}, {"point": "saddle 3", "what": "Between the two ends of its descents, H27 moves from O11 to Si6.", "unstable_mode_per_cm": "192i", "that_mode_mostly_changes": ["Si6–H27", "O11–H27"], "free_energy_at_25_C_kJ_per_mol": {"ωB97M-V": 50.1, "PBE0-D3(BJ)": 50.3, "r²SCAN-D4": 37.3, "LC-ωPBE-D3(BJ)": 67.6, "ωB97M-V in C-PCM": 45.5}, "energy_without_thermal_terms_by_ωB97M-V_kJ_per_mol": -20.6, "centre": "Si2", "centre's_charge": 1.58, "centre's_neighbours": [{"atoms": "Si2–Si6", "group": "SiH₃, which leaves", "length_ang": 4.151, "bond_order": 0, "charge": -0.16}, {"atoms": "Si2–O1", "group": "OH", "length_ang": 1.627, "bond_order": 0.78, "charge": -0.91, "hydrogen_bonds_accepted": 1, "angle_from_the_leaving_atom": 73}, {"atoms": "Si2–Si3", "group": "SiH₃", "length_ang": 2.345, "bond_order": 0.91, "charge": 0.31, "angle_from_the_leaving_atom": 73}, {"atoms": "Si2–O4", "group": "O(Si)", "length_ang": 1.623, "bond_order": 0.75, "charge": -1.01, "hydrogen_bonds_accepted": 0, "angle_from_the_leaving_atom": 77}, {"atoms": "Si2–F7", "group": "F", "length_ang": 1.63, "bond_order": 0.6, "charge": -0.59, "hydrogen_bonds_accepted": 0, "angle_from_the_leaving_atom": 179}], "other_changing_bonds": [{"atoms": "Si6–H27", "length_ang": 2.042, "bond_order": 0.36}, {"atoms": "O11–H27", "length_ang": 1.099, "bond_order": 0.55}]}, {"point": "the products' complex", "molecules": "Si₃H₇O₂F₂⁻ + SiH₄ + 3 H₂O", "free_energy_at_25_C_kJ_per_mol": {"ωB97M-V": -114.3, "PBE0-D3(BJ)": -80.5, "r²SCAN-D4": -104.5, "LC-ωPBE-D3(BJ)": -90.8, "ωB97M-V in C-PCM": -117.1}, "energy_without_thermal_terms_by_ωB97M-V_kJ_per_mol": -188.9, "centre": "Si2", "centre's_charge": 1.58, "centre's_neighbours": [{"atoms": "Si2–Si6", "group": "SiH₄, which leaves", "length_ang": 4.235, "bond_order": 0, "charge": 0.56}, {"atoms": "Si2–O1", "group": "OH", "length_ang": 1.69, "bond_order": 0.68, "charge": -0.87, "hydrogen_bonds_accepted": 1}, {"atoms": "Si2–Si3", "group": "SiH₃", "length_ang": 2.348, "bond_order": 0.88, "charge": 0.27}, {"atoms": "Si2–O4", "group": "O(Si)", "length_ang": 1.687, "bond_order": 0.65, "charge": -0.99, "hydrogen_bonds_accepted": 1}, {"atoms": "Si2–F7", "group": "F", "length_ang": 1.77, "bond_order": 0.44, "charge": -0.66, "hydrogen_bonds_accepted": 0}, {"atoms": "Si2–F8", "group": "F", "length_ang": 1.715, "bond_order": 0.48, "charge": -0.65, "hydrogen_bonds_accepted": 0}]}], "barrier": {"at_25_C_kJ_per_mol": {"ωB97M-V": 57.4, "PBE0-D3(BJ)": 62.3, "r²SCAN-D4": 54.8, "LC-ωPBE-D3(BJ)": 81.5, "ωB97M-V in C-PCM": 54.0}, "range_over_the_methods_kJ_per_mol": 27.5, "that_range_as_percent_of_ωB97M-V's_barrier": 48, "by_ωB97M-V_it_runs": "from the separate reactants to saddle 2", "its_parts_by_ωB97M-V_kJ_per_mol": {"energy_in_a_vacuum": -101.0, "the_continuum": 80.1, "zero_point_energy": 13.0, "thermal_enthalpy": -7.5, "minus_T_times_entropy": 72.8}, "the_same_rise_by_the_structures'_B3LYP-D4_kJ_per_mol": 82.5}, "rates": [{"celsius": 25, "barrier_by_ωB97M-V_kJ_per_mol": 57.4, "log10_of_the_rate_per_second_with_1_mol_per_L_of_etchant": {"ωB97M-V": 2.7, "PBE0-D3(BJ)": 1.9, "r²SCAN-D4": 3.2, "LC-ωPBE-D3(BJ)": -1.5, "ωB97M-V in C-PCM": 3.3}, "log10_of_the_dilute_rate_constant_from_the_separate_reactants_by_ωB97M-V_L_per_mol_s": 2.7}, {"celsius": 80, "barrier_by_ωB97M-V_kJ_per_mol": 69.7, "log10_of_the_rate_per_second_with_1_mol_per_L_of_etchant": {"ωB97M-V": 2.6, "PBE0-D3(BJ)": 1.8, "r²SCAN-D4": 2.9, "LC-ωPBE-D3(BJ)": -1.0, "ωB97M-V in C-PCM": 3.1}}], "net_reaction": {"about": "That bond's reaction with the neutral reagent, between separate molecules in the continuum with no explicit water, each at 1 mol/L but for water, which is pure. Against eight measured equilibria, ωB97M-V's net reactions are 28 kJ/mol (109%) too favourable for the four in which HF replaces a borate's OH, and 6 (47%) off on average for the rest. Against the NBS tables (Wagman et al., J. Phys. Chem. Ref. Data 11, Suppl. 2, 1982), ωB97M-V in SMD hydrates a lone HF 14 kJ/mol (43%) too weakly, and a water 4 kJ/mol (16%) too strongly, which by itself makes the side with HF too high.", "smiles": "F + O[Si]([SiH3])([SiH3])O[SiH3] >> O[Si](F)([SiH3])O[SiH3] + [SiH4]", "free_energy_at_25_C_kJ_per_mol": {"ωB97M-V": -163.4, "PBE0-D3(BJ)": -139.6, "r²SCAN-D4": -159.2, "LC-ωPBE-D3(BJ)": -146.7, "CCSD(T)": -158.3, "ωB97M-V in C-PCM": -165.1}, "energy_without_thermal_terms_by_ωB97M-V_kJ_per_mol": -156.7}, "starts_in_the_search": 8178, "series": ["Si(SiH₃)(OH)R–SiH₃, in which what changes is the group R on the centre", "Si(OSiH₃)(SiH₃)(OH)–SiH₃ with each etchant"], "structures_ang": {"the separate cluster": ["O 1.835 -0.518 0.989", "Si 0.522 0.165 0.232", "Si 0.935 -0.160 -2.062", "Si 0.239 2.407 0.884", "O -0.864 -0.613 0.672", "Si -1.834 -1.936 0.521", "H 1.948 -0.393 1.944", "H -0.222 0.324 -2.860", "H 2.146 0.598 -2.476", "H 1.149 -1.601 -2.360", "H 1.430 3.215 0.508", "H 0.049 2.498 2.357", "H -0.956 2.988 0.215", "H -3.223 -1.529 0.833", "H -1.396 -2.989 1.469", "H -1.759 -2.456 -0.867"], "the reactants' complex": ["O -0.918 -1.080 0.859", "Si -1.471 0.113 -0.139", "Si -3.084 1.294 1.106", "O -0.207 1.118 -0.551", "Si 0.506 2.537 -0.076", "Si -2.261 -0.779 -2.168", "F 3.896 -0.326 -0.149", "F 2.997 -1.630 1.515", "O 1.041 -2.580 -0.110", "O 1.822 -0.567 -1.918", "O 1.050 -0.185 2.765", "H -0.225 -1.713 0.494", "H -3.435 2.566 0.421", "H -2.583 1.606 2.470", "H -4.314 0.467 1.228", "H -0.235 3.091 1.083", "H 1.913 2.265 0.294", "H 0.459 3.492 -1.207", "H -1.180 -1.522 -2.868", "H -3.393 -1.710 -1.918", "H -2.739 0.313 -3.058", "H 3.492 -0.937 0.645", "H 1.749 -2.364 0.542", "H 1.280 -2.016 -0.881", "H 2.610 -0.400 -1.356", "H 1.156 0.066 -1.594", "H 1.792 -0.685 2.359", "H 0.283 -0.434 2.213"], "saddle 1": ["O -0.111 0.582 -0.781", "Si 0.375 -0.966 -0.337", "Si -1.389 -2.495 -0.128", "O 1.074 -1.421 -1.841", "Si 0.734 -1.081 -3.406", "Si 2.279 -1.173 1.011", "F -0.383 -0.507 1.614", "F -2.081 2.865 2.261", "O -2.564 1.485 -0.002", "O 0.023 1.833 2.440", "O 1.347 2.662 0.229", "H -0.978 0.897 -0.417", "H -1.163 -3.435 1.006", "H -1.591 -3.341 -1.343", "H -2.683 -1.798 0.124", "H -0.730 -1.121 -3.668", "H 1.396 -2.098 -4.261", "H 1.238 0.261 -3.798", "H 2.559 0.069 1.782", "H 3.524 -1.492 0.250", "H 2.100 -2.274 2.000", "H -0.133 0.872 2.144", "H -3.087 0.703 0.234", "H -2.483 1.999 0.835", "H 0.591 2.218 1.719", "H -1.066 2.390 2.367", "H 2.293 2.449 0.225", "H 0.912 1.917 -0.257"], "intermediate 1": ["O -0.156 0.564 -0.788", "Si 0.330 -0.966 -0.258", "Si -1.374 -2.583 -0.184", "O 1.073 -1.415 -1.770", "Si 0.718 -1.067 -3.326", "Si 2.287 -1.183 1.025", "F -0.421 -0.512 1.515", "F -2.029 2.941 2.317", "O -2.588 1.559 0.023", "O 0.075 1.858 2.427", "O 1.357 2.640 0.160", "H -0.998 0.909 -0.402", "H -1.173 -3.535 0.947", "H -1.485 -3.416 -1.419", "H -2.710 -1.951 0.025", "H -0.746 -1.124 -3.590", "H 1.386 -2.067 -4.200", "H 1.201 0.283 -3.723", "H 2.581 0.048 1.812", "H 3.518 -1.489 0.238", "H 2.139 -2.289 2.017", "H -0.109 0.918 2.133", "H -3.142 0.799 0.258", "H -2.493 2.069 0.857", "H 0.629 2.229 1.689", "H -1.068 2.469 2.387", "H 2.299 2.414 0.133", "H 0.899 1.896 -0.305"], "saddle 2": ["O -0.523 0.657 -1.682", "Si 0.917 0.372 -0.906", "Si 2.720 1.784 -1.298", "O 0.728 -0.143 0.630", "Si 0.302 0.236 2.178", "Si 0.044 3.400 0.246", "F 1.300 -1.046 -1.662", "F -2.772 -1.514 1.040", "O -0.436 -3.333 -1.351", "O -2.334 -1.401 -1.312", "O -0.908 -3.534 1.369", "H -0.859 1.534 -1.402", "H 3.123 2.464 -0.043", "H 2.356 2.788 -2.327", "H 3.907 1.027 -1.805", "H 1.370 1.040 2.815", "H -0.977 0.979 2.208", "H 0.157 -1.046 2.907", "H 0.593 4.674 -0.384", "H -1.353 3.919 0.577", "H 0.655 3.573 1.629", "H -2.599 -1.431 0.015", "H 0.316 -2.728 -1.478", "H -0.489 -3.465 -0.373", "H -1.784 -0.601 -1.493", "H -1.568 -2.810 1.398", "H -0.186 -3.233 1.943", "H -1.699 -2.160 -1.438"], "intermediate 2": ["O -0.641 -0.645 1.393", "Si -1.942 -0.664 0.416", "Si -1.800 -2.145 -1.395", "O -2.351 0.859 0.030", "Si -2.070 2.292 -0.737", "Si 1.265 0.564 -1.934", "F -3.194 -1.157 1.337", "F 3.467 -0.901 1.617", "O 0.500 1.663 2.327", "O 1.336 -2.322 1.142", "O 2.679 1.196 0.868", "H 0.021 0.839 2.068", "H -2.268 -1.489 -2.640", "H -2.674 -3.319 -1.124", "H -0.408 -2.627 -1.563", "H -2.328 2.145 -2.187", "H -0.679 2.740 -0.508", "H -3.013 3.282 -0.166", "H -0.203 0.183 -1.782", "H 1.074 1.610 -3.027", "H 1.672 -0.598 -2.832", "H 0.641 1.587 3.283", "H 1.390 -2.615 0.219", "H 2.181 -1.819 1.308", "H 1.898 1.431 1.454", "H 0.118 -1.307 1.281", "H 2.257 1.015 -0.084", "H 3.072 0.200 1.234"], "saddle 3": ["O -0.637 -0.651 1.395", "Si -1.943 -0.663 0.424", "Si -1.807 -2.142 -1.390", "O -2.347 0.861 0.037", "Si -2.079 2.292 -0.736", "Si 1.274 0.561 -1.897", "F -3.194 -1.150 1.349", "F 3.459 -0.927 1.597", "O 0.498 1.659 2.333", "O 1.341 -2.314 1.122", "O 2.664 1.196 0.846", "H 0.025 0.833 2.073", "H -2.276 -1.482 -2.633", "H -2.680 -3.317 -1.121", "H -0.415 -2.622 -1.563", "H -2.332 2.136 -2.186", "H -0.692 2.755 -0.506", "H -3.033 3.275 -0.171", "H -0.201 0.209 -1.786", "H 1.159 1.599 -3.003", "H 1.712 -0.624 -2.744", "H 0.647 1.579 3.288", "H 1.394 -2.606 0.200", "H 2.192 -1.811 1.293", "H 1.892 1.430 1.444", "H 0.127 -1.309 1.273", "H 2.207 0.996 -0.134", "H 3.047 0.238 1.198"], "the products' complex": ["O -0.996 -2.295 -0.615", "Si 0.180 -1.324 0.114", "Si 1.623 -2.150 1.772", "O 0.304 0.246 -0.491", "Si 0.980 0.825 -1.886", "Si 2.338 1.956 1.701", "F 1.364 -1.881 -1.077", "F -0.987 -0.815 1.262", "O -3.486 -1.268 -1.090", "O -3.087 1.446 -1.672", "O -1.450 2.145 0.521", "H -0.664 -2.783 -1.384", "H 3.028 -1.698 1.571", "H 1.246 -1.792 3.169", "H 1.653 -3.642 1.709", "H 0.453 0.117 -3.077", "H 2.458 0.734 -1.864", "H 0.594 2.254 -1.970", "H 1.327 1.182 2.458", "H 1.669 2.920 0.797", "H 3.198 2.700 2.657", "H -2.558 1.746 -0.902", "H -2.597 -1.669 -0.927", "H -3.853 -1.767 -1.835", "H -3.235 0.489 -1.500", "H 3.183 1.035 0.906", "H -1.869 1.863 1.348", "H -0.816 1.424 0.305"]}, "run_times": ["search by a learned potential (OrbMol-v2) plus a model of solvation (28 atoms): 1,136 s on 32 vCPUs (AMD EPYC).", "convergence of saddles, with the descents to their ends, by B3LYP-D4 in C-PCM water, in PySCF, 4 runs (28 atoms): 363 to 978 s each on 8 vCPUs (AMD EPYC).", "relaxation of the lowest candidates by B3LYP-D4 in C-PCM water, in PySCF, 5 runs (28 atoms): 54 to 1,258 s each on 8 vCPUs (AMD EPYC, Intel Xeon).", "vibrations by B3LYP-D4 in C-PCM water, in PySCF, 7 runs (28 atoms): 463 to 743 s each on 32 vCPUs (AMD EPYC, Intel Xeon).", "search by a learned potential (OrbMol-v2) plus a model of solvation, 3 runs (12 to 16 atoms): 94 to 333 s each on 16 vCPUs (AMD EPYC).", "relaxation of the lowest candidates by B3LYP-D4 in C-PCM water, in PySCF, 5 runs (2 to 16 atoms): 12 to 224 s each on 4 vCPUs (AMD EPYC).", "vibrations by B3LYP-D4 in C-PCM water, in PySCF, 2 runs (13 to 16 atoms): 105 to 168 s each on 16 vCPUs (Intel Xeon).", "vibrations by B3LYP-D4 in C-PCM water, in PySCF, 3 runs (2 to 12 atoms): 7 to 189 s each on 4 vCPUs (AMD EPYC).", "search by a learned potential (OrbMol-v2) plus a model of solvation, 2 runs (2 to 5 atoms): 11 to 16 s each on 4 vCPUs (AMD EPYC).", "def2-TZVPD single points in PySCF, in four functionals in SMD water, and in ωB97M-V also in C-PCM and a vacuum, 12 runs (2 to 28 atoms): 11 to 1,138 s each on 4 vCPUs (AMD EPYC, Intel Xeon)."]}